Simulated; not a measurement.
{"formula": "YTi0.625Al0.375O3", "space_group": "Pnma", "property": "random alloy", "of": {"alloy": "YTi1-xAlxO3", "x": 0.375}, "method": {"name": "r²SCAN+U (U = 1.4 eV on Ti) on a special quasirandom cell of 80 atoms, at 0 K and without the entropy of mixing; the gap is HSE06's without spin–orbit coupling, from that cell's highest filled level to its lowest empty one", "program": "The DFT code, and icet 4.0 for the arrangement", "known_error": "In our tests on seven magnetic oxides of Ti or V, HSE06's gap was 0.9 to 2.2 eV wider than the measured one."}, "notes": ["The gap is that of one small arrangement, whose outermost levels may lie on a few atoms, so it can differ in a larger cell.", "HSE06 can hold up the moments of an open d shell, and open a false gap in a compound that is really a metal, or make a real gap far too wide.", "r²SCAN+U can choose the wrong magnetic order for an end member, or give one to a crystal that really has none.", "The distances are means over each shared site's 6 nearest atoms.", "Our list of phases has no other structure of this formula, so none was compared."], "caution": "Some of these results are doubtful; see the notes after them.", "structure": {"cell": {"a": 5.606, "b": 7.522, "c": 5.275}, "sites": [["Y", "4c", 0.0701, 0.25, 0.4804], [{"Ti": 0.625, "Al": 0.375}, "4a", 0, 0, 0], ["O", "4c", 0.4639, 0.25, 0.6104], ["O", "8d", 0.1936, 0.5539, 0.6944]], "relaxed_in": "r²SCAN+U", "starting_structure": "one between the relaxed YTiO3 and YAlO3, both begun in the structure of YTiO3, which is a measured one from the Crystallography Open Database"}, "values": {"band_gap_eV": 2.31, "mixing_energy_meV_per_atom": 15.0, "interaction_parameter_eV_per_shared_site": 0.321, "formation_energy_eV_per_atom": -3.629, "net_spin_moment_μB_per_atom": 0.12, "mean_sizes_of_spin_moments_in_atomic_spheres_μB": {"Ti": 0.67}, "density_g_per_cm3": 5.28, "volume_Å3_per_atom": 11.12, "volume_above_vegards_law_percent": 0.5, "mean_nearest_neighbour_distances_Å": {"Ti–O": 2.04, "Al–O": 1.94}}, "ground_state": {"method": "r²SCAN+U", "program": "dft", "energy_above_hull_meV_per_atom": 15}, "notes_on_the_results": {"notes": ["The cell's spins were started in the ferromagnetic order that was found for YTiO3, with its ions' orbitals filled as in the end members. No other start was tried, so a lower state may exist, and a real alloy's spins may be disordered. The mixing energy is taken from each end member's own lowest state, which for YAlO3 has no moments.", "A U can give moments to a compound with one d electron that really has none, as it does the metal SrVO₃, and VO₂, whose ions really pair. An end member here has similarly small moments, so the alloy's values may share that doubt.", "The structure is the supercell's average, in YTiO3's symmetry, and the atoms lie up to 0.12 Å from its sites. A learned potential took the relaxation's first steps, and DFT finished it.", "The formation energy is relative to hcp Y (ferromagnetic in r²SCAN, unlike the real metal; the moments lower it by about 40 meV per atom), fcc Al, Ti's fitted energy and O₂'s fitted energy."]}, "run_times": {"this_property": ["r²SCAN+U single point, 14 runs (spin-polarised): from 8 s (20 atoms, 36 k-points) to 3.9 min (80 atoms, 48 k-points) on 16 vCPUs, summing to 8.2 min.", "r²SCAN+U single point, 18 runs: from 7 s (20 atoms, 24 k-points, spin-polarised, light settings) to 7.1 min (40 atoms, 100 k-points, spin-polarised) on 4 vCPUs, summing to 15 min.", "r²SCAN+U search for the lowest filling of the orbitals, 2 runs (20 atoms, 18 k-points, spin-polarised, light settings): 13 to 68 s each on 4 vCPUs (Intel Xeon 6975P-C).", "r²SCAN+U relaxation (20 atoms, 90 k-points, spin-polarised, 8 steps): 5 s on one H100 GPU.", "r²SCAN+U relaxation (80 atoms, 3×3×3 k-mesh, spin-polarised, 6 steps): 6.1 min on 16 vCPUs (AMD EPYC).", "r²SCAN+U single point with band energies, 2 runs (20 atoms, 200 k-points, spin-polarised): 33 s (bands at 15 k-points) and 73 s (bands at 72 k-points) on 4 vCPUs.", "r²SCAN+U single point with band energies, 3 runs (spin-polarised): from 16 s (20 atoms, 200 k-points, bands at 10 k-points) to 7.5 min (80 atoms, 48 k-points, bands at 37 k-points) on 16 vCPUs, summing to 14 min.", "The learned potential PET-MAD, first guess at the structure, which DFT may not use (20 atoms): 10 s on 4 vCPUs (Intel Xeon).", "r²SCAN single point, 3 runs (20 atoms): from 13 s (54 k-points, spin-polarised) to 24 s (200 k-points) on 4 vCPUs (AMD EPYC), summing to 58 s.", "r²SCAN relaxation (20 atoms, 54 k-points, 5 steps): 8 s on 16 vCPUs (AMD EPYC).", "r²SCAN relaxation (20 atoms, 36 k-points, 6 steps): 12 s on 4 vCPUs (AMD EPYC).", "r²SCAN single point with band energies, 2 runs (20 atoms, 200 k-points): 8 s (bands at 12 k-points) and 12 s (bands at 80 k-points) on 16 vCPUs (AMD EPYC).", "The learned potential PET-OMat, relaxations of the shaken end members, with the choice of their supercell (80 atoms): 25 s on 4 vCPUs (Intel Xeon).", "icet and the learned potential PET-OMat, search for a special quasirandom structure, and its relaxation to start DFT from (80 atoms): 34 s on 4 vCPUs (Intel Xeon).", "HSE06 single point with band energies (80 atoms, 8 k-points, bands at 2 k-points, spin-polarised): 5.9 min on 32 vCPUs (AMD EPYC).", "Together these used 12 vCPU-hours and 5 s of an H100.", "Its runs, timed or not, include those on its pure end members."]}}